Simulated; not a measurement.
{"formula": "CsK2AlAs2", "space_group": "Ibam", "property": "relaxed structure and formation energy", "method": {"name": "r²SCAN+rVV10", "program": "dft"}, "notes": ["A learned potential took the relaxation's first steps, and DFT finished it. No distortion of lower symmetry was looked for, except any that an order of spins or orbitals brings, so the crystal may be unstable against one.", "The hull is built from a list of measured and predicted phases of these elements, in the same method. Most of those were relaxed by a learned potential and then loosely by DFT, which in a few left the potential's cell as it was.", "The formation energy is relative to bcc Cs, bcc K, fcc Al and grey As.", "Our list of phases has no other structure of this formula, so none was compared."], "caution": "Some of these results are doubtful; see the notes after them.", "structure": {"cell": {"a": 8.656, "b": 13.596, "c": 6.793}, "sites": [["Cs", "4a", 0, 0, 0.25], ["K", "8j", 0.1846, 0.3179, 0], ["Al", "4b", 0.5, 0, 0.25], ["As", "8j", 0.1635, 0.5926, 0]], "relaxed_in": "r²SCAN+rVV10", "before_relaxation": {"source": "a calculated one from the Alexandria database", "space_group": "Ibam", "cell": {"a": 8.769, "b": 13.84, "c": 6.93}, "sites": [["Cs", "4a", 0, 0, 0.25], ["K", "8j", 0.1757, 0.3147, 0], ["Al", "4b", 0.5, 0, 0.25], ["As", "8j", 0.1646, 0.5902, 0]]}}, "values": {"formation_energy_eV_per_atom": -0.635, "energy_above_hull_meV_per_atom": 52, "cohesive_energy_eV_per_atom": 2.72, "band_gap_eV": 0.8, "gap_is_direct": true, "least_direct_gap_eV": 0.8, "density_g_per_cm3": 3.22, "volume_Å3_per_atom": 33.31, "magnetic_order": "none", "dimensions_of_bonding": 3, "is_polar": false, "nearest_neighbours_Å": {"Al–As": 2.54, "K–As": 3.25, "Cs–Cs": 3.4}, "neighbours": {"Cs": "2 Cs at 3.40 Å, 4 As at 3.60 Å and 4 K at 4.06 Å", "K": "5 As at 3.25 to 3.74 Å, 2 Al at 3.40 Å, 2 K at 4.03 Å and 2 Cs at 4.06 Å", "Al": "4 As at 2.54 Å [AlAs₄ tetrahedron, angles 96 to 121°]", "As": "2 Al at 2.54 Å (84° apart), 4 K (1 at 3.25, 1 at 3.33 and 2 at 3.61 Å) and 2 Cs at 3.60 Å"}, "shortest_distances_of_other_pairs_Å": {"Al–Al": 3.4}, "lowest_mixture_of_other_formulas": [{"formula": "Cs2KAlAs2", "space_group": "Ibam", "share_of_atoms": 0.5, "formation_energy_eV_per_atom": -0.705, "structure_is_from": "Alexandria"}, {"formula": "K3AlAs2", "space_group": "Ibam", "share_of_atoms": 0.5, "formation_energy_eV_per_atom": -0.669, "structure_is_by_analogy": true}], "energy_above_that_mixture_meV_per_atom": 52}, "notes_on_the_results": {"notes": ["Through its 4 As, Al shares edges with 2 Al. That count leaves out Cs and K.", "The K₃AlAs₂ in the mixture lies 3 meV per atom below a measured form, which is in space group P-1 (COD 8104374).", "No moments survive from a start with parallel spins.", "The band gap is direct, at Γ.", "At its size, the gap in r²SCAN+rVV10 is typically 20 to 40% too narrow, by our tests, and can be under half the real one."], "on_the_method": {"known_error": "On compounds with a large volume per atom in our tests, it missed measured formation enthalpies by 0.06 eV per atom and volumes by 1.7% on average. Its competing phases and elements may have used any of our builds. Put on one zero, their energies agreed within 0.13 meV per atom in nine of ten, but about one magnetic run in fifty ended in another state."}}, "run_times": {"relaxation_and_ground_state": ["The learned potential PET-MAD, first guess at the structure, which DFT may not use (12 atoms): 13 s on 4 vCPUs (AMD EPYC).", "r²SCAN+rVV10 single point, 2 runs (12 atoms): 20 s (24 k-points, spin-polarised) and 23 s (120 k-points) on 4 vCPUs (Intel Xeon).", "r²SCAN+rVV10 relaxation (12 atoms, 72 k-points, 5 steps): 14 s on 16 vCPUs (Intel Xeon).", "r²SCAN+rVV10 single point with band energies (12 atoms, 72 k-points, bands at 76 k-points): 15 s on 16 vCPUs (Intel Xeon).", "r²SCAN+rVV10 single point with band energies (12 atoms, 72 k-points, bands at 4 k-points): 17 s on 4 vCPUs (Intel Xeon).", "Together these used 13 vCPU-minutes."]}}